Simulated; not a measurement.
{"formula": "Mn2Co2Al7", "space_group": "C2/m", "property": "dilute substitutional solute", "of": {"solute": "Y"}, "method": {"name": "r²SCAN supercell, relaxed in a fixed cell and corrected for its strain", "program": "dft", "known_error": "In pure non-magnetic metals, plain r²SCAN missed 22 measured heats of solution by 0.13 eV on average and up to 0.5, 32 changes of volume by 0.6 Å³ and up to 3.8, with transition metals' the worst, and 18 bindings with a vacancy by 0.07 eV and up to 0.2, and all three heats at saturation were 0.3 to 0.7 eV too high; no compound was checked; no magnet was checked in this functional."}, "notes": ["One atom of Y took the place of one of Al or Co or Mn in an antiferromagnetic supercell of 66 atoms that repeats every 9.9 Å, and the atoms were relaxed in the fixed cell. Each of five unlike sites was calculated.", "An element's sites are numbered in the order in which the structure lists them.", "The remaining notes are on the crystal's structure and ground state.", "r²SCAN puts the magnetic metals Cr, Fe and Co too low in energy beside many of their compounds, so one that has been made can seem unstable, most of all where that element is among its competing phases.", "r²SCAN can give a metal moments that are too large, or that the real one lacks, and can choose the wrong order."], "caution": "The crystal's structure or ground state is in some doubt; see the notes after the results.", "structure": {"cell": {"a": 6.356, "b": 7.558, "c": 6.446, "beta": 104.35}, "sites": [["Mn", "4i", 0.39, 0, 0.6539], ["Co", "4g", 0, 0.2998, 0], ["Al", "2c", 0, 0, 0.5], ["Al", "4i", 0.1806, 0, 0.94], ["Al", "8j", 0.2121, 0.3004, 0.6938]], "relaxed_in": "r²SCAN", "starting_structure": "a calculated one from the Alexandria database"}, "values": {"replaces": "Al", "site": ["Al", "2c", 0, 0, 0.5], "heat_of_solution_from_its_element_eV": 1.09, "chemical_potential_of_the_replaced_atom_for_that_heat_from_its_element_eV": -0.24, "heat_of_solution_at_saturation_eV": 2.5, "change_of_volume_Å3_per_solute_atom": 13.7}, "ground_state": {"method": "r²SCAN", "program": "dft", "energy_above_hull_meV_per_atom": 78, "magnetic_order": "antiferromagnetic"}, "notes_on_the_results": {"notes": ["Its heat of solution on Al1 is 1.09 eV, counted from hcp Y (space group P6_3/mmc, ferromagnetic in r²SCAN, unlike the real metal; the moments lower that metal by about 40 meV per Y atom). By these energies the host lies above a mixture of other phases, and so can't grow in equilibrium. The conditions that those would set stand in for its growth, and of them the one that favours the solute most is taken, with a chemical potential, counted from the element at 0 K, of −0.24 eV for Al, in equilibrium with solid Co₂Al₅ from the Materials Project and solid CoAl from the Materials Project. The heat would be 1.28 eV on Al2, 1.36 eV on Co, 1.49 eV on Al3 and 2.75 eV on Mn, in the growth that favours each. So those differences needn't be site preferences. The Y prefers the site of Al1 to that of Co by 0.47 eV where the host is grown poorest in Al, and the site of Al1 to that of Co by 0.20 eV where it is poorest in Co or Mn. At saturation the heat on Al1 is 2.50 eV, with chemical potentials, counted from the elements at 0 K, of −1.42 eV for Y and −0.24 eV for Al, in equilibrium with solid Co₂Al₅ from the Materials Project, solid Y₂Co₃Al₉ from the Materials Project and solid CoAl from the Materials Project. The higher the heat at saturation, the less dissolves. The host lies 78 meV per atom above its competing phases of other formulas, and is taken as level with them for the chemical potentials, which is a convention: setting them by the host and some of those phases could move a heat by many times that much.", "With the Y on Al1, relaxing moves the nearest atoms: 2 Mn by 0.20 Å outwards; 10 Al by between 0.03 Å inwards and 0.31 Å outwards. The Y ends 0.38 Å off the site, and as nearest neighbours has 2 Mn at 2.61 to 2.71 Å and 10 Al at 2.83 to 3.18 Å. By the cell's stress and the host's bulk modulus, each atom of Y would swell the crystal by 13.7 Å³, or 100% of a mean atom's volume. For the fixed cell's strain, 0.05 eV has been taken off its energy there. For a large misfit, larger cells changed the heats by up to 0.2 eV in our three tests, and may change them by more. The Y itself has next to no moment. The cell has a net moment of 0.33 μB.", "On Al2 the Y would change the volume by +17.1 Å³, has next to no moment, and has 4 Co at 2.65 to 2.76 Å, 1 Mn at 2.70 Å and 6 Al at 2.79 to 2.96 Å. On Co it would change the volume by +22.5 Å³, has a moment of 0.12 μB, and has 2 Mn at 2.72 to 2.75 Å, 8 Al at 2.77 to 2.87 Å and 3 Co at 3.02 to 3.18 Å. On Al3 it would change the volume by +15.9 Å³, has next to no moment, and has 2 Co at 2.59 to 2.74 Å, 3 Mn at 2.60 to 2.84 Å and 6 Al at 2.83 to 3.00 Å. On Mn it would change the volume by +23.0 Å³, has a moment of 0.13 μB, and has 2 Co at 2.62 to 2.67 Å, 1 Mn at 2.74 Å and 9 Al at 2.76 to 3.02 Å.", "No site between the atoms was calculated. Each cell was relaxed again after the Y had been pushed 0.3 Å off its place, so that no symmetry could hold it. That lowered the cell's energy by 0.03 eV for the lone Y on Al1, and the results above are for that form. A lower form may still have been missed. Zero-point motion and the entropy of vibrations are left out.", "The remaining notes are on the crystal's structure and ground state.", "Against the structure on which the magnetic orders were first compared, the lowest one's relaxation strains the crystal by up to 2.0% and shifts atoms by up to 0.05 Å."]}, "run_times": {"this_property": ["Choice of a supercell: 2 s on 16 vCPUs (AMD EPYC).", "r²SCAN single point (22 atoms, 540 k-points, spin-polarised): 8 s on one H100 GPU.", "r²SCAN single point, 8 runs (spin-polarised): from 1.9 min (22 atoms, 540 k-points) to 16 min (66 atoms, 180 k-points) on 16 vCPUs, summing to 80 min.", "r²SCAN relaxation in a fixed cell, 16 runs (66 atoms, 3×3×3 k-mesh, spin-polarised): from 2.1 min to 7.8 min (both of those: 6 steps) on 16 vCPUs, summing to 64 min.", "Together these used 38 vCPU-hours and 8 s of an H100.", "Its runs, timed or not, include those on the perfect crystal, but not any shared ones behind its elements' energies and its competing phases."]}}